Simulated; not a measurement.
{"formula": "Hf2AlN", "space_group": "P6_3/mmc", "property": "phonon-limited electrical resistivity", "method": {"name": "Harmonic phonons and their coupling to the electrons by linear response in r²SCAN, without spin–orbit coupling, and then the Boltzmann equation, whose result our own script scales to the converged plasma energy", "program": "dft", "known_error": "In our tests it gave 0.35 to 1.6 times the measured resistivities of 37 compounds, and typically 0.85 times."}, "notes": ["The mesh of phonons stands for a supercell 13 Å wide. The electrons' smearing of 0.4 eV, with which the phonons were calculated, can hide a weak charge-density wave. For the sums over the Fermi surface, the phonons and their coupling were interpolated onto a much denser mesh.", "The resistivity that is given without an axis is the inverse of the conductivity's mean over directions, the mean free path is a mean too, and the plasma energy a root mean square.", "The wire is a square one along the best of three directions at right angles, whose walls scatter every electron diffusely. Wires in other directions may differ: in our two tests on cubic metals, they gave up to 7% more in NiAl, and about twice as much in ReO₃.", "In our tests on 20 superconductors, λ in r²SCAN was typically 1.5 times the value inferred from experiment."], "caution": "Some of these results are doubtful; see the notes after them.", "structure": {"cell": {"a": 3.184, "c": 14.238}, "sites": [["Hf", "4f", "1/3", "2/3", 0.5897], ["Al", "2c", "1/3", "2/3", 0.25], ["N", "2a", 0, 0, 0]], "relaxed_in": "r²SCAN", "starting_structure": "a calculated one from the Alexandria database"}, "values": {"resistivity_300K_microohm_cm": 18, "resistivity_by_axis_300K_microohm_cm": {"a": 16, "c": 23}, "resistivity_rise_300K_percent_per_K": 0.4, "resistivity_77K_microohm_cm": 2.2, "resistivity_of_8nm_wire_along_best_of_three_axes_300K_microohm_cm": 30, "current_weighted_mean_free_path_300K_nm": 8.7, "drude_lifetime_300K_fs": 14, "electronic_thermal_conductivity_by_wiedemann_franz_300K_W_per_m_K": 40, "plasma_energy_eV": 4.4, "plasma_energy_by_axis_eV": {"a": 4.7, "c": 3.9}, "root_mean_square_fermi_speed_1e6_m_per_s": 0.6, "states_of_both_spins_at_fermi_level_per_eV_per_atom": 0.33, "electron_phonon_coupling_lambda": 0.33, "transport_electron_phonon_coupling": 0.34, "phonon_energy_below_which_half_of_the_transport_coupling_lies_meV": 21, "phonon_energy_below_which_half_of_the_resistivity_at_77K_lies_meV": 17}, "ground_state": {"method": "r²SCAN", "program": "dft", "energy_above_hull_meV_per_atom": 34, "magnetic_order": "none"}, "notes_on_the_results": {"notes": ["In μΩ cm, the resistivity is 1207 times the transport coupling, λ_tr, over the square of the plasma energy in eV, times 0.89 for how fully 300 K excites the phonons, and times 0.99 for the rest: the current favours the states that scatter least, and the bands change within kT of the Fermi level. The rise with temperature and the value at 77 K are by Ziman's formula, which at 77 K lay 10 to 80% above the full Boltzmann equation in our tests.", "The mean free path isn't scaled to the converged plasma energy, and its convergence with the mesh for the Fermi surface wasn't checked. With an eighth of the points on the mesh for the Fermi surface, the resistivity comes out within 1%, and the wire's differs by under 1%. The full mesh's density of states is within 3% of the converged one. The phonons' own mesh wasn't refined. At q = (0, 0, 0.5) and q = (0.5, 0, 0.5) in the reciprocal axes of the cell that is given, where a distortion would double the primitive cell, the phonons are merely interpolated, so an instability there could be missed."]}, "run_times": {"this_property": ["r²SCAN single point, 2 runs (8 atoms): 5 s (98 k-points) and 16 s (1,024 k-points) on 4 vCPUs (Intel Xeon 6975P-C).", "r²SCAN relaxation, 2 runs (8 atoms, 4 steps): 9 s (432 k-points) and 17 s (1,024 k-points) on 4 vCPUs.", "r²SCAN DFPT electron–phonon coupling with its ground state, Boltzmann resistivity and Eliashberg equations (8 atoms, 432 k-points, 16-point q-mesh, 8,192-point fine k- and q-mesh): 15 min on 60 vCPUs (Intel Xeon).", "Together these used 15 vCPU-hours."]}}